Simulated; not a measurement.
{"material": "Ruddlesden–Popper Sr₃Hf₂O₇, stress-free", "wanted": "its permittivity, soft modes and gap, as a capacitor's dielectric", "series": ["Ruddlesden–Popper Sr₃M₂O₇, stress-free: M changes", "Ruddlesden–Popper Srₙ₊₁HfₙO₃ₙ₊₁, stress-free: n changes", "Ruddlesden–Popper A₃Hf₂O₇, stress-free: A changes"], "method": "Plane-wave PAW DFT in VASP 6.6.1 (a patched build, r10), at 0 K and without spin, in a neutral periodic cell, Sr₆Hf₄O₁₄. It has a cutoff of 600 eV, mostly the GW potentials, a correction for Pulay stress, and 16 k-points, moved a quarter of a step off Γ. The learned potential PET-MAD searched for distortions from 34 shaken starts, and PBEsol relaxed its lowest 2 minima and went on from the lowest. Each functional relaxed the atoms and the lattice itself, and went on downhill wherever a vibration at Γ was unstable, alone or with a strain, whose stiffness was taken from the learned potential. So only distortions with this cell's period were tried. Force constants are by central differences: along all 69 directions in PBEsol, and along the soft and polar ones (13 in r²SCAN+rVV10 and 13 in the LDA) in the others, with PBEsol's between the rest. Optical permittivities and Born charges are by perturbation theory, which VASP doesn't have for meta-GGAs. So each permittivity that is labelled r²SCAN+rVV10 has that functional's structure and forces, but PBEsol's optical part and Born charges on that structure. For fields of 1 MV/cm, the atoms are relaxed at fixed strain under the field's forces on their zero-field Born charges, with the symmetry that the field leaves. Gaps are on a finer mesh through Γ. A hybrid's is for the r²SCAN+rVV10 structure, as PBEsol's gap there plus the hybrid's change from it on a coarse mesh. The dielectric-dependent hybrid is PBE0 with its share of exact exchange set to 1 over PBEsol's mean optical permittivity there.", "definitions": "Permittivities are relative and at fixed strain, for one domain with classical ions at 0 K, and have no part from moving walls, hopping defects or carriers. a, b and c are the conventional axes of the ideal Ruddlesden–Popper structure, as this cell deforms them. Where it shears them, values along a, b and c are along the three perpendicular directions that lie nearest to them. A mean is a third of the trace. A numerical range is for every force constant being 0.1 eV/Å² stiffer or softer, and a permittivity is given as over a value where a direction that carries a dipole is too flat to resolve. The permittivity between two fields is the change in electric displacement over the change in field, each applied to the relaxed cell. An axis's soft mode is the lowest transverse vibration that gives at least a tenth of the ions' permittivity along it, or else the one that gives most. Where several give about a tenth, a slight change in the forces can change which that is. A negative frequency is an imaginary one. A polar distortion is one that allows a polarisation which the ions on their ideal sites wouldn't, and may be only a dopant's off-centring. Shifts are from the nearest ideal sites, less the anions' mean shift. Their polarisation has no part from the electrons, and includes that of the atoms that move around a dopant or vacancy, which isn't ferroelectricity. Space groups hold within 0.012 Å, and coordinations are Hoppe's effective ones. A cell's framework is the bonds of the cations on Hf's sites, up to 1.3 times each one's mean length. The cell counts as its phase while it keeps most of the ideal framework's bonds, gains few others, and keeps roughly its shape, so it may be tilted, distorted, or rebuilt around a dopant.", "known_errors": ["Against measurements, where the first method is judged by marks that were set beforehand. In these checks alone, a cell with any polar distortion counts as having a 1/ε of 0, since none of the measured crystals is ferroelectric.", "1/ε of zirconates, hafnates, scandates and like perovskites at room temperature, in r²SCAN+rVV10, PBEsol and the LDA: 22 values are off by a mean 10%, 13% and 11%, or with signs −2.5%, −8% and −2.3% (mark 20%). That passes.", "1/ε between undoped oxides or their axes, in r²SCAN+rVV10, PBEsol and the LDA: 20 changes are off by 23%, 24% and 26% of their mean size (mark 50%); the sign is right in 20, 20 and 20 of 20 (mark 80%). That passes. Scored again afterwards, with each polar cell's own permittivity: 20 changes are off by 24%, 26% and 26% of their mean size; the sign is right in 20, 19 and 20 of 20.", "The permittivity in a field has no check against measurements for such oxides.", "Undoped oxides' soft modes at room temperature, in r²SCAN+rVV10, PBEsol and the LDA: 11 values are off by a mean 17%, 27% and 15%, or with signs −14%, −27% and −9% (mark 15%). That misses.", "Undoped oxides' lattice constants at room temperature, in r²SCAN+rVV10, PBEsol and the LDA: 12 values are off by a mean 0.2%, 0.3% and 1.2%, or with signs −0.2%, −0.3% and −1.2% (mark 0.5%). That passes.", "Undoped oxides' optical permittivity, which for the first method is PBEsol's on its structure, in r²SCAN+rVV10, PBEsol and the LDA: 7 values are off by a mean 15%, 16% and 15%, or with signs 15%, 16% and 15% (mark 10%). That misses.", "Undoped oxides' gaps, mostly optical ones, in HSE06, the dielectric-dependent hybrid, r²SCAN+rVV10, PBEsol and the LDA: 18 values are off by a mean 8%, 6%, 29%, 42% and 40%, or with signs −2.6%, 3.0%, −29%, −42% and −40% (mark 10%); 11 changes are off by 38%, 20%, 38%, 48% and 43% of their mean size (mark 50%); the sign is right in 10, 11, 10, 9 and 10 of 11 (mark 80%). That passes.", "A ferroelectric cell's permittivity is that of one frozen domain. So a dopant or strain that makes it more polar can lower it here, and yet raise it at room temperature, by bringing the Curie point nearer. No such permittivity has a check against measurements.", "A finer k-mesh moved a soft mode's force constant by up to 0.1 eV/Å² in rutile, anatase and SrTiO₃, which is about 3% of a permittivity of 100, and 30% of one of 1,000. Equivalent axes can differ by as much. Four cases were repeated whole on finer meshes, which moved their gaps by under 1%.", "In the first 63 repeats in Quantum ESPRESSO, with other potentials, PBEsol's 1/ε differed by a median 3%. Soft crystals differed more: KTaO₃'s permittivity was about 330 here and 2,500 there, and BaO's 109 and 75.", "The learned potential slightly favours polar forms. Of the first 135 cells that were searched again from another seed, two ended lower, by 1 and 4 meV per formula unit. "], "static_permittivity_along_a_b_c": {"r²SCAN+rVV10": [27.5, 27.5, 16.8], "PBEsol": [28.6, 28.6, 17.7], "LDA": [26.3, 26.3, 17.0]}, "mean_static_permittivity": {"r²SCAN+rVV10": 23.9, "PBEsol": 25.0, "LDA": 23.2}, "principal_static_permittivities": {"r²SCAN+rVV10": [16.8, 22.8, 32.1], "PBEsol": [17.7, 24.4, 32.8], "LDA": [17.0, 23.0, 29.7]}, "optical_permittivity_along_a_b_c": {"PBEsol on the r²SCAN+rVV10 structure": [4.22, 4.22, 4.2], "PBEsol": [4.22, 4.22, 4.19], "LDA": [4.24, 4.24, 4.21]}, "along b (the most polarisable axis in PBEsol)": {"static_permittivity's_numerical_range": {"r²SCAN+rVV10": [26.7, 28.3], "PBEsol": [27.8, 29.5], "LDA": [25.7, 27.1]}, "permittivity_between_fields_of_±1_MV_per_cm": {"r²SCAN+rVV10": 27.4, "PBEsol": 28.7, "LDA": 26.3}, "polarisation_gained_in_each_field_uC_per_cm2": {"r²SCAN+rVV10": [2.31, 2.37], "PBEsol": [2.43, 2.47], "LDA": [2.22, 2.26]}, "energy_stored_in_each_field_J_per_cm3": {"r²SCAN+rVV10": [1.16, 1.18], "PBEsol": [1.21, 1.24], "LDA": [1.11, 1.13]}}, "soft_mode_along_a_b_c_per_cm": {"r²SCAN+rVV10": [124, 124, 151], "PBEsol": [123, 123, 147], "LDA": [132, 132, 153]}, "its_share_of_the_ions'_permittivity": {"r²SCAN+rVV10": [0.18, 0.18, 0.17], "PBEsol": [0.16, 0.16, 0.17], "LDA": [0.14, 0.14, 0.16]}, "the_cell's_lowest_and_highest_optical_vibration_per_cm": {"PBEsol": [71, 801]}, "gap_eV": {"r²SCAN+rVV10": 4.79, "PBEsol": 4.2, "LDA": 4.17, "HSE06": 5.87, "dielectric-dependent hybrid": 6.5}, "dielectric-dependent_hybrid's_share_of_exact_exchange": 0.237, "space_group": {"r²SCAN+rVV10": "Cmc2_1, with a polar distortion", "PBEsol": "Cmc2_1, with a polar distortion", "LDA": "Cmc2_1, with a polar distortion"}, "a_b_c_A": {"r²SCAN+rVV10": [4.079, 4.079, 20.845], "PBEsol": [4.08, 4.08, 20.754], "LDA": [4.045, 4.045, 20.567]}, "angles_deg": {"r²SCAN+rVV10": [90.0, 90.0, 89.8], "PBEsol": [90.0, 90.0, 90.0], "LDA": [90.0, 90.0, 90.0]}, "volume_per_formula_unit_A3": {"r²SCAN+rVV10": 173.37, "PBEsol": 172.76, "LDA": 168.23}, "mean_polar_shift_of_Hf_along_a_b_c_A": {"r²SCAN+rVV10": [-0.01, 0.01, 0.0], "PBEsol": [-0.015, 0.015, 0.0], "LDA": [-0.015, 0.015, 0.0]}, "polarisation_of_the_ions'_shifts_by_formal_charges_uC_per_cm2": {"r²SCAN+rVV10": 3.8, "PBEsol": 5.4, "LDA": 5.7}, "mean_angle_at_the_anions_that_join_octahedra_deg": {"r²SCAN+rVV10": 159.6, "PBEsol": 158.2, "LDA": 157.3}, "what_explains_them_in_r²SCAN+rVV10": {"by_element": {"Sr": {"mean_bond_A": 2.639, "shortest_bond_A": 2.43, "coordination": 7.0, "largest_shift_A": 0.18, "mean_PBEsol_born_charge_along_a_b_c_e": [2.42, 2.42, 2.62]}, "Hf": {"mean_bond_A": 2.075, "shortest_bond_A": 2.064, "coordination": 6.0, "largest_shift_A": 0.07, "mean_PBEsol_born_charge_along_a_b_c_e": [5.65, 5.65, 5.23]}, "O": {"largest_shift_A": 0.41, "mean_PBEsol_born_charge_along_a_b_c_e": [-2.65, -2.65, -2.61]}}, "framework's_bonds": {"ideal": 24, "lost": 0, "new": 0}, "valence_edge": {"over_the_mean_potential_at_the_oxygen_cores_eV": 121.43, "elements'_shares": {"O": 0.95}}, "conduction_edge": {"over_the_mean_potential_at_the_oxygen_cores_eV": 126.23, "elements'_shares": {"Hf": 0.82, "Sr": 0.13, "O": 0.05}}}, "r²SCAN+rVV10_structure": {"cell_A": [[4.086, 4.086, 0.0], [4.072, -4.072, 0.0], [-2.043, -2.043, -10.422]], "fractional_positions": {"Sr": "0.1782 0.4788 0.3769; 0.9978 0.5240 0.0000; 0.6987 0.9788 0.3769; 0.3218 0.9788 0.6231; 0.5022 0.0240 0.0000; 0.8013 0.4788 0.6231", "Hf": "0.4001 0.5001 0.8026; 0.0999 0.0001 0.1974; 0.9026 0.0001 0.8026; 0.5974 0.5001 0.1974", "O": "0.1750 0.2161 0.7814; 0.1064 0.7161 0.7814; 0.3591 0.5151 0.6063; 0.3936 0.2161 0.2186; 0.6971 0.2838 0.8287; 0.1409 0.0151 0.3937; 0.7472 0.0151 0.6063; 0.0628 0.9881 0.0000; 0.3250 0.7161 0.2186; 0.6316 0.7838 0.8287; 0.8029 0.7838 0.1713; 0.8684 0.2838 0.1713; 0.7528 0.5151 0.3937; 0.4372 0.4881 0.0000"}}, "run_times": ["a search with the learned potential PET-MAD, 3 runs (16 to 24 atoms): 47 to 85 s each on 16 vCPUs (AMD EPYC).", "PBEsol relaxation in VASP, 7 runs (16 to 24 atoms): 112 to 434 s each on 16 vCPUs (AMD EPYC, Intel Xeon).", "PBEsol forces on displaced atoms in VASP, 7 runs (16 to 24 atoms): 356 to 1,387 s each on 16 vCPUs (AMD EPYC, Intel Xeon).", "r²SCAN+rVV10 relaxation in VASP, 3 runs (16 to 24 atoms): 925 to 1,103 s each on 16 vCPUs (AMD EPYC, Intel Xeon).", "PBEsol permittivity and Born charges by perturbation theory in VASP, 4 runs (16 to 24 atoms): 544 to 2,192 s each on 16 vCPUs (AMD EPYC, Intel Xeon).", "r²SCAN+rVV10 forces on displaced atoms in VASP, 7 runs (16 to 24 atoms): 661 to 946 s each on 16 vCPUs (AMD EPYC).", "r²SCAN+rVV10 relaxation under constant forces in VASP, 2 runs (24 atoms): 943 to 1,131 s each on 16 vCPUs (AMD EPYC, Intel Xeon).", "r²SCAN+rVV10 levels on a fine mesh in VASP (24 atoms): 409 s on 16 vCPUs (AMD EPYC).", "PBEsol relaxation under constant forces in VASP, 2 runs (24 atoms): 249 to 328 s each on 16 vCPUs (AMD EPYC).", "PBEsol levels on a fine mesh in VASP, 4 runs (16 to 24 atoms): 141 to 293 s each on 16 vCPUs (AMD EPYC, Intel Xeon).", "LDA relaxation in VASP, 3 runs (16 to 24 atoms): 277 to 301 s each on 16 vCPUs (AMD EPYC).", "LDA forces on displaced atoms in VASP, 6 runs (16 to 24 atoms): 120 to 647 s each on 16 vCPUs (AMD EPYC, Intel Xeon).", "LDA permittivity and Born charges by perturbation theory in VASP (24 atoms): 966 s on 16 vCPUs (AMD EPYC).", "LDA relaxation under constant forces in VASP, 2 runs (24 atoms): 282 to 283 s each on 16 vCPUs (AMD EPYC).", "LDA levels on a fine mesh in VASP (24 atoms): 148 s on 16 vCPUs (AMD EPYC).", "HSE06 single point in VASP, 3 runs (16 to 24 atoms): 338 to 1,193 s each on 32 vCPUs (AMD EPYC).", "dielectric-dependent hybrid single point in VASP (24 atoms): 863 s on 32 vCPUs (Intel Xeon)."]}